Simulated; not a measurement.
{"formula": "C4H6Cl4Cu4N4", "space_group": "P2_1/c", "property": "Bader charges", "method": {"name": "r²SCAN+rVV10, with Bader's analysis of the density", "program": "our DFT code", "known_error": "In our tests on over 100 crystals, our DFT code's and VASP's mean charges of an element differed by 0.01 e in the median, and by about 0.3 e at most, in perchlorates, where our DFT code's match a calculation with all the electrons."}, "notes": ["Sites are numbered by element in the order of the structure's list, and are given only where an element's atoms differ by 0.05 e or more.", "A Bader charge is not an oxidation state: in a salt it's usually smaller, and in an alloy it also counts how the atoms share the space.", "Our own script averages the atoms' charges, and gives any maximum of the density on a bond between two like atoms of a non-metal or metalloid to those atoms.", "The remaining notes are on the crystal's structure and ground state.", "r²SCAN binds monovalent Cu in halides too weakly against divalent Cu and the metal, by 0.3 to 0.5 eV for each Cu atom in our tests against measurement. So it makes the real CuCl, CuBr and CuI unstable, and halides with less Cu too stable.", "r²SCAN+rVV10 puts Cu's and Ag's filled d levels too high, so such a compound's gap is typically 0.6 to 1.1 eV too narrow, and can close."], "structure": {"cell": {"a": 6.801, "b": 6.106, "c": 13.474, "beta": 97.95}, "sites": [["Cu", "4e", 0.1032, 0.0949, 0.3389], ["Cu", "4e", 0.1721, 0.1468, 0.0493], ["C", "4e", 0.3987, 0.7083, 0.3417], ["C", "4e", 0.4566, 0.6339, 0.9241], ["N", "4e", 0.3384, 0.0389, 0.4308], ["N", "4e", 0.3815, 0.1763, 0.5103], ["H", "4e", 0.2579, 0.632, 0.3527], ["H", "4e", 0.375, 0.7101, 0.7689], ["H", "4e", 0.511, 0.5811, 0.3412], ["Cl", "4e", 0.1176, 0.1946, 0.7024], ["Cl", "4e", 0.1259, 0.7168, 0.5681]], "relaxed_in": "r²SCAN+rVV10", "starting_structure": "a measured one from the Crystallography Open Database"}, "values": {"mean_charges_e": {"Cu": 0.75, "C": 0.55, "N": -0.76, "H": 0.07, "Cl": -0.64}, "charges_of_unlike_sites_e": {"C1": -0.02, "C2": 1.12}, "mean_basin_volumes_Å3": {"Cu": 13.4, "C": 8.2, "N": 11.8, "H": 6.2, "Cl": 26.3}}, "ground_state": {"method": "r²SCAN+rVV10", "program": "our DFT code", "energy_above_hull_meV_per_atom": 222, "magnetic_order": "none"}, "run_times": {"this_property": ["Our DFT code, r²SCAN+rVV10 single point with Bader charges (44 atoms, 72 k-points): 37 s on 16 vCPUs (AMD EPYC)."]}}